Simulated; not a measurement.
{"pair": "Br–Bi", "atomic_numbers": [35, 83], "series": ["Short-range repulsion between Br and another atom", "Short-range repulsion between Bi and another atom"], "about": "The energy of two neutral atoms as they're pushed together, over that of the separate atoms in the same method. It sets how an ion scatters and slows in plasma etching, sputtering and implantation. Each value is that of the lowest electronic state found with the nuclei at rest. A real collision can be too fast to stay in that state, and can eject electrons, and in a solid the neighbours change the last few eV.", "method": "All-electron calculations in PySCF, spin-unrestricted, with scalar relativity (spin-free X2C), Gaussian nuclei, density fitting and no spin–orbit coupling. The basis is Dyall's uncontracted all-electron triple-zeta one, to which we added even-tempered diffuse functions, and d and f functions in its gaps. It has no counterpoise correction. Of the functionals, r²SCAN is the main one, and only ωB97M-V has a term for dispersion.", "search": "At each distance r²SCAN searched the spins and the numbers of filled σ, π, δ and φ orbitals, in the like double-zeta basis, with real orbitals and the symmetry C2v. It moved one electron at a time, tried the neighbouring distances' configurations and orbitals, and tried opposite spins on the two atoms. The other methods ranked up to twelve of its configurations within 2 eV of its lowest, in that basis. Its own lowest few and each of theirs were then run in the triple-zeta basis, where each method gives its lowest. They all start from r²SCAN's orbitals, so they can miss a state that it puts higher or lacks, as where Hartree–Fock would part the two spins further, or slide into another of the same symmetry. No solution's stability was tested, so one may be a saddle point, and too high. For each free atom, up to eight within 2 eV were run in every method. A d-block atom was also run from every high-spin filling of its s and d orbitals, and of their hybrids. Under about 100 eV, Hartree–Fock then made a like search of its own for the pair, and gives the lower of its two results. MP2 and CCSD(T) weren't run on that search's states.", "correlated_methods": "CCSD(T) is unrestricted MP2 in the triple-zeta basis, plus the difference between CCSD(T) and MP2 in the double-zeta one, without its highest empty orbitals. For the pair it's the lowest over the configurations that are lowest in r²SCAN, ωB97M-V or MP2. A run with an amplitude over 0.6 has broken down, and isn't counted, for the pair or for an atom. CCSD(T) also needs the same Hartree–Fock determinant in both bases. So under 100 eV it isn't given where a jump in the difference between their MP2 correlation energies suggests otherwise, as at about 0.2% of points. MP2 and CCSD(T) correlate the outer 22 of the 118 electrons, and are given only at distances where a gap still lies between those and the rest. In MP2 tests of four heavy pairs that freeze shallow shells, that raised the repulsion by up to 4% at 20 to 110 eV, and by up to 16% at a few eV.", "formulas": "ZBL, Kr–C and Molière aren't calculations of this pair. They're the general screened Coulomb formulas that simulators of sputtering and implantation use, with the last two on Firsov's screening length, as in SDTrimSP's manual (Mutzke et al., report IPP 2019-02).", "numerical_checks": "A sample of 89 pairs was searched again, about twice as widely. Atoms with open d shells are the hardest to search, and there is one such atom in 39 of those pairs, and two in 14. Of the sample's 1845 distances, the second search was over 0.05 eV lower at 5 (at worst by 0.08 eV, for Mg–La at 2.2 Å, or 4% of its energy of 2.11 eV), and the first at 4 (at worst by 0.12 eV, for Br–Zr at 2 Å, or 7.1% of its energy of -1.67 eV). At 24 test geometries of 12 pairs, a much finer grid, exact integrals on the same density, and dropping fewer nearly dependent functions each moved r²SCAN's repulsion by at most 0.004 eV, and at most 0.7%.", "lab_check": "This sort of pair hasn't been checked against measurements, which we have only for pairs of noble gases. Pairs of noble gases missed our check against 26 curves of 14 pairs, which were fitted to the scattering of fast beams between 1954 and 1974, and mostly come from one review (Leonas, Sov. Phys. Usp. 15, 266 (1973)). At the middles of those curves, from 0.4 to 78 eV, r²SCAN's closest approach is off by a mean 5.4% (the mark was 5%, the signed mean is +3.7% and the worst 13%), CCSD(T)'s by 5.4% and the ZBL formula's by 9.7%. In its changes between pairs, of a mean 0.61 Å, r²SCAN is off by 21% (the mark was a third), with the right sign in 219 of the 222 over 0.1 Å.", "doubts": ["All the methods lack spin–orbit coupling, which is strong in Bi. In rough tests of six pairs with W, Pt, Pb or Bi (smeared r²SCAN without spin, in the double-zeta basis), it raised the repulsion by 8 to 48% at 2 to 5 eV, and moved it by up to 5% near 35 eV, and by at most 0.6% over 200 eV. So the last few eV are probably too low, and the free atom's spin needn't be the real one's."], "free_atoms_in_r²SCAN": {"Br": {"spin": 1, "highest_filled_level_eV": -7.75}, "Bi": {"spin": 3, "highest_filled_level_eV": -5.56}}, "energies_eV": [{"distance_Å": 0.35, "r²SCAN": 9939.7, "LDA": 9914.3, "PBE0": 9933.4, "ωB97M-V": 9938.9, "Hartree–Fock": 9955.5, "ZBL": 10719.9, "Kr–C": 9575.6, "Molière": 10965.5}, {"distance_Å": 0.4, "r²SCAN": 6873.8, "LDA": 6852.3, "PBE0": 6869.0, "ωB97M-V": 6873.6, "Hartree–Fock": 6888.5, "ZBL": 7369.7, "Kr–C": 6515.9, "Molière": 7806.0}, {"distance_Å": 0.45, "r²SCAN": 4845.8, "LDA": 4827.4, "PBE0": 4841.4, "ωB97M-V": 4845.5, "Hartree–Fock": 4858.2, "ZBL": 5210.4, "Kr–C": 4554.8, "Molière": 5673.2}, {"distance_Å": 0.5, "r²SCAN": 3458.9, "LDA": 3444.6, "PBE0": 3455.7, "ωB97M-V": 3459.1, "Hartree–Fock": 3467.2, "MP2": 3462.0, "CCSD(T)": 3462.7, "ZBL": 3768.2, "Kr–C": 3255.6, "Molière": 4186.5}, {"distance_Å": 0.6, "r²SCAN": 1880.5, "LDA": 1870.1, "PBE0": 1878.4, "ωB97M-V": 1880.9, "Hartree–Fock": 1886.9, "MP2": 1882.3, "CCSD(T)": 1882.9, "ZBL": 2077.4, "Kr–C": 1753.5, "Molière": 2354.9}, {"distance_Å": 0.7, "r²SCAN": 1103.7, "LDA": 1095.3, "PBE0": 1102.2, "ωB97M-V": 1104.0, "Hartree–Fock": 1110.3, "MP2": 1105.8, "CCSD(T)": 1106.4, "ZBL": 1207.3, "Kr–C": 996.0, "Molière": 1365.4}, {"distance_Å": 0.8, "r²SCAN": 672.2, "LDA": 665.3, "PBE0": 671.2, "ωB97M-V": 672.6, "Hartree–Fock": 678.4, "MP2": 674.4, "CCSD(T)": 675.0, "ZBL": 729.8, "Kr–C": 587.6, "Molière": 808.7}, {"distance_Å": 0.9, "r²SCAN": 416.3, "LDA": 410.8, "PBE0": 415.5, "ωB97M-V": 416.7, "Hartree–Fock": 421.4, "MP2": 417.9, "CCSD(T)": 418.5, "ZBL": 455.2, "Kr–C": 356.3, "Molière": 486.7}, {"distance_Å": 1.0, "r²SCAN": 263.4, "LDA": 259.0, "PBE0": 262.8, "ωB97M-V": 263.7, "Hartree–Fock": 267.6, "MP2": 264.4, "CCSD(T)": 265.0, "ZBL": 291.5, "Kr–C": 220.5, "Molière": 296.6}, {"distance_Å": 1.1, "r²SCAN": 170.9, "LDA": 167.2, "PBE0": 170.5, "ωB97M-V": 171.2, "Hartree–Fock": 174.5, "MP2": 171.5, "CCSD(T)": 172.1, "ZBL": 191.0, "Kr–C": 138.4, "Molière": 182.6}, {"distance_Å": 1.2, "r²SCAN": 113.2, "LDA": 110.0, "PBE0": 112.8, "ωB97M-V": 113.4, "Hartree–Fock": 116.5, "MP2": 113.6, "CCSD(T)": 114.1, "ZBL": 127.7, "Kr–C": 87.95, "Molière": 113.3}, {"distance_Å": 1.3, "r²SCAN": 75.79, "LDA": 73.09, "PBE0": 75.53, "ωB97M-V": 75.99, "Hartree–Fock": 78.89, "MP2": 76.14, "CCSD(T)": 76.66, "ZBL": 87.06, "Kr–C": 56.37, "Molière": 70.82}, {"distance_Å": 1.4, "r²SCAN": 50.81, "LDA": 48.45, "PBE0": 50.6, "ωB97M-V": 50.97, "Hartree–Fock": 53.68, "MP2": 51.1, "CCSD(T)": 51.58, "ZBL": 60.36, "Kr–C": 36.39, "Molière": 44.53}, {"distance_Å": 1.5, "r²SCAN": 33.73, "LDA": 31.67, "PBE0": 33.57, "ωB97M-V": 33.87, "Hartree–Fock": 36.36, "MP2": 33.98, "CCSD(T)": 34.42, "ZBL": 42.5, "Kr–C": 23.64, "Molière": 28.14}, {"distance_Å": 1.6, "r²SCAN": 21.93, "LDA": 20.12, "PBE0": 21.8, "ωB97M-V": 22.04, "Hartree–Fock": 24.33, "MP2": 22.15, "CCSD(T)": 22.53, "ZBL": 30.34, "Kr–C": 15.43, "Molière": 17.86}, {"distance_Å": 1.8, "r²SCAN": 8.057, "LDA": 6.653, "PBE0": 7.985, "ωB97M-V": 8.146, "Hartree–Fock": 10.09, "MP2": 8.26, "CCSD(T)": 8.538, "ZBL": 16.03, "Kr–C": 6.651, "Molière": 7.28}, {"distance_Å": 2.0, "r²SCAN": 1.494, "LDA": 0.36, "PBE0": 1.466, "ωB97M-V": 1.581, "Hartree–Fock": 3.275, "MP2": 1.708, "CCSD(T)": 1.904, "ZBL": 8.802, "Kr–C": 2.905, "Molière": 3.004}, {"distance_Å": 2.2, "r²SCAN": -1.436, "LDA": -2.392, "PBE0": -1.431, "ωB97M-V": -1.336, "Hartree–Fock": 0.19, "MP2": -1.2, "CCSD(T)": -1.067, "ZBL": 4.978, "Kr–C": 1.282, "Molière": 1.252}, {"distance_Å": 2.4, "r²SCAN": -2.557, "LDA": -3.39, "PBE0": -2.526, "ωB97M-V": -2.435, "Hartree–Fock": -1.026, "MP2": -2.295, "CCSD(T)": -2.212, "ZBL": 2.878, "Kr–C": 0.57, "Molière": 0.526}], "closest_approach": {"about": "The turning point of a head-on collision with that energy in the centre-of-mass frame, by interpolating each method's energies.", "values": [{"energy_eV": 1, "distance_Å": {"r²SCAN": 2.024, "LDA": 1.97, "PBE0": 2.023, "ωB97M-V": 2.029, "Hartree–Fock": 2.128, "MP2": 2.036, "CCSD(T)": 2.045, "ZBL": 2.802, "Kr–C": 2.261, "Molière": 2.252}, "formulas'_errors_in_%_of_r²SCAN's_distance": {"ZBL": 38.4, "Kr–C": 11.7, "Molière": 11.2}, "of_the_methods_but_Hartree–Fock": {"spread_in_%_of_r²SCAN's_distance": 3.7, "against_ZBL": "all stop the atoms closer together"}}, {"energy_eV": 3, "distance_Å": {"r²SCAN": 1.938, "LDA": 1.896, "PBE0": 1.936, "ωB97M-V": 1.941, "Hartree–Fock": 2.013, "MP2": 1.945, "CCSD(T)": 1.954, "ZBL": 2.385, "Kr–C": 1.992, "Molière": 2.0}, "formulas'_errors_in_%_of_r²SCAN's_distance": {"ZBL": 23.1, "Kr–C": 2.8, "Molière": 3.2}, "of_the_methods_but_Hartree–Fock": {"spread_in_%_of_r²SCAN's_distance": 3.0, "against_ZBL": "all stop the atoms closer together"}}, {"energy_eV": 10, "distance_Å": {"r²SCAN": 1.761, "LDA": 1.734, "PBE0": 1.76, "ωB97M-V": 1.763, "Hartree–Fock": 1.802, "MP2": 1.765, "CCSD(T)": 1.77, "ZBL": 1.956, "Kr–C": 1.703, "Molière": 1.729}, "formulas'_errors_in_%_of_r²SCAN's_distance": {"ZBL": 11.1, "Kr–C": -3.3, "Molière": -1.8}, "of_the_methods_but_Hartree–Fock": {"spread_in_%_of_r²SCAN's_distance": 2.1, "against_ZBL": "all stop the atoms closer together"}}, {"energy_eV": 30, "distance_Å": {"r²SCAN": 1.528, "LDA": 1.512, "PBE0": 1.527, "ωB97M-V": 1.529, "Hartree–Fock": 1.549, "MP2": 1.53, "CCSD(T)": 1.533, "ZBL": 1.603, "Kr–C": 1.445, "Molière": 1.486}, "formulas'_errors_in_%_of_r²SCAN's_distance": {"ZBL": 4.9, "Kr–C": -5.5, "Molière": -2.7}, "of_the_methods_but_Hartree–Fock": {"spread_in_%_of_r²SCAN's_distance": 1.4, "against_ZBL": "all stop the atoms closer together"}}, {"energy_eV": 100, "distance_Å": {"r²SCAN": 1.231, "LDA": 1.223, "PBE0": 1.23, "ωB97M-V": 1.231, "Hartree–Fock": 1.239, "MP2": 1.232, "CCSD(T)": 1.233, "ZBL": 1.263, "Kr–C": 1.171, "Molière": 1.226}, "formulas'_errors_in_%_of_r²SCAN's_distance": {"ZBL": 2.7, "Kr–C": -4.8, "Molière": -0.3}, "of_the_methods_but_Hartree–Fock": {"spread_in_%_of_r²SCAN's_distance": 0.8, "against_ZBL": "all stop the atoms closer together"}}, {"energy_eV": 300, "distance_Å": {"r²SCAN": 0.971, "LDA": 0.968, "PBE0": 0.971, "ωB97M-V": 0.971, "Hartree–Fock": 0.974, "MP2": 0.972, "CCSD(T)": 0.972, "ZBL": 0.993, "Kr–C": 0.935, "Molière": 0.998}, "formulas'_errors_in_%_of_r²SCAN's_distance": {"ZBL": 2.3, "Kr–C": -3.7, "Molière": 2.7}, "of_the_methods_but_Hartree–Fock": {"spread_in_%_of_r²SCAN's_distance": 0.5, "against_ZBL": "all stop the atoms closer together"}}, {"energy_eV": 1000, "distance_Å": {"r²SCAN": 0.719, "LDA": 0.718, "PBE0": 0.719, "ωB97M-V": 0.719, "Hartree–Fock": 0.721, "MP2": 0.72, "CCSD(T)": 0.72, "ZBL": 0.737, "Kr–C": 0.699, "Molière": 0.759}, "formulas'_errors_in_%_of_r²SCAN's_distance": {"ZBL": 2.4, "Kr–C": -2.8, "Molière": 5.5}, "of_the_methods_but_Hartree–Fock": {"spread_in_%_of_r²SCAN's_distance": 0.3, "against_ZBL": "all stop the atoms closer together"}}, {"energy_eV": 3000, "distance_Å": {"r²SCAN": 0.522, "LDA": 0.521, "PBE0": 0.522, "ωB97M-V": 0.522, "Hartree–Fock": 0.523, "MP2": 0.522, "CCSD(T)": 0.522, "ZBL": 0.537, "Kr–C": 0.513, "Molière": 0.557}, "formulas'_errors_in_%_of_r²SCAN's_distance": {"ZBL": 2.9, "Kr–C": -1.8, "Molière": 6.7}, "of_the_methods_but_Hartree–Fock": {"spread_in_%_of_r²SCAN's_distance": 0.1, "against_ZBL": "all stop the atoms closer together"}}]}, "momentum_transfer_cross_section": {"about": "The classical scattering integral of 1 − cos θ over the impact area, at that energy in the centre-of-mass frame, by our own quadrature. A calculated curve counts only where it's positive, so the pair's attraction is left out. The nuclear stopping is the energy that the moving atom loses to one at rest, integrated over the impact area, and so is that area times half its loss in a head-on collision. It's for the elements' mean masses, and leaves out electronic stopping.", "values": [{"energy_eV": 100, "area_Å²": {"r²SCAN": 5.51, "LDA": 5.44, "PBE0": 5.51, "ωB97M-V": 5.52, "Hartree–Fock": 5.6, "MP2": 5.52, "CCSD(T)": 5.54, "ZBL": 5.77, "Kr–C": 4.89, "Molière": 5.29}, "formulas'_errors_in_%_of_r²SCAN's_area": {"ZBL": 4.7, "Kr–C": -11.3, "Molière": -4.0}, "nuclear_stopping": {"Br on Bi": {"energy_in_the_laboratory_eV": 138, "eV_Å²": {"r²SCAN": 305.0, "ZBL": 319.0}}, "Bi on Br": {"energy_in_the_laboratory_eV": 362, "eV_Å²": {"r²SCAN": 798.0, "ZBL": 835.0}}}}, {"energy_eV": 300, "area_Å²": {"r²SCAN": 3.5, "LDA": 3.47, "PBE0": 3.49, "ωB97M-V": 3.5, "Hartree–Fock": 3.52, "MP2": 3.5, "CCSD(T)": 3.51, "ZBL": 3.63, "Kr–C": 3.2, "Molière": 3.59}, "formulas'_errors_in_%_of_r²SCAN's_area": {"ZBL": 3.9, "Kr–C": -8.5, "Molière": 2.6}, "nuclear_stopping": {"Br on Bi": {"energy_in_the_laboratory_eV": 415, "eV_Å²": {"r²SCAN": 580.0, "ZBL": 603.0}}, "Bi on Br": {"energy_in_the_laboratory_eV": 1085, "eV_Å²": {"r²SCAN": 1520.0, "ZBL": 1580.0}}}}, {"energy_eV": 1000, "area_Å²": {"r²SCAN": 1.98, "LDA": 1.97, "PBE0": 1.98, "ωB97M-V": 1.98, "Hartree–Fock": 1.99, "MP2": 1.98, "CCSD(T)": 1.98, "ZBL": 2.06, "Kr–C": 1.85, "Molière": 2.16}, "formulas'_errors_in_%_of_r²SCAN's_area": {"ZBL": 4.1, "Kr–C": -6.4, "Molière": 9.1}, "nuclear_stopping": {"Br on Bi": {"energy_in_the_laboratory_eV": 1382, "eV_Å²": {"r²SCAN": 1090.0, "ZBL": 1140.0}}, "Bi on Br": {"energy_in_the_laboratory_eV": 3615, "eV_Å²": {"r²SCAN": 2860.0, "ZBL": 2980.0}}}}, {"energy_eV": 3000, "area_Å²": {"r²SCAN": 1.08, "LDA": 1.07, "PBE0": 1.08, "ωB97M-V": 1.08, "Hartree–Fock": 1.08, "MP2": 1.08, "CCSD(T)": 1.08, "ZBL": 1.14, "Kr–C": 1.03, "Molière": 1.23}, "formulas'_errors_in_%_of_r²SCAN's_area": {"ZBL": 5.5, "Kr–C": -4.2, "Molière": 13.8}, "nuclear_stopping": {"Br on Bi": {"energy_in_the_laboratory_eV": 4147, "eV_Å²": {"r²SCAN": 1790.0, "ZBL": 1890.0}}, "Bi on Br": {"energy_in_the_laboratory_eV": 10846, "eV_Å²": {"r²SCAN": 4670.0, "ZBL": 4930.0}}}}]}, "electronic_states": {"about": "In r²SCAN. The screening is the energy as a share of the bare nuclei's repulsion. The spin is the excess of electrons with one spin over those with the other, or 2S. Where S² is well over S(S + 1), the determinant mixes several spin states, and its spin needn't be the true ground state's. Other methods' spins are given where their lowest configuration's differs. A dipole is positive if the second atom's end is. The next configuration's energy is over the lowest's, and is given only where one that was run lies within 1 eV. It has to differ in its numbers of σ, π, δ or φ electrons, or of doubly filled orbitals.", "values": [{"distance_Å": 0.35, "screening": 0.0832, "electrons": "40 σ, 48 π, 22 δ, 8 φ", "spin": 2, "S²": 2.01, "highest_filled_level_eV": -4.23, "dipole_D": -2.77, "next_configuration_eV": 0.62, "starts_tried": 22}, {"distance_Å": 0.4, "screening": 0.0657, "electrons": "41 σ, 48 π, 22 δ, 7 φ", "spin": 4, "S²": 6.02, "highest_filled_level_eV": -2.54, "dipole_D": -0.94, "spin_in_other_methods": {"LDA": 2, "ωB97M-V": 2}, "next_configuration_eV": 0.16, "starts_tried": 28}, {"distance_Å": 0.45, "screening": 0.0521, "electrons": "42 σ, 48 π, 22 δ, 6 φ", "spin": 4, "S²": 6.02, "highest_filled_level_eV": -2.69, "dipole_D": 2.45, "next_configuration_eV": 0.56, "starts_tried": 28}, {"distance_Å": 0.5, "screening": 0.0413, "electrons": "43 σ, 48 π, 22 δ, 5 φ", "spin": 4, "S²": 6.01, "highest_filled_level_eV": -3.19, "dipole_D": 1.9, "next_configuration_eV": 0.49, "starts_tried": 27}, {"distance_Å": 0.6, "screening": 0.027, "electrons": "43 σ, 50 π, 21 δ, 4 φ", "spin": 4, "S²": 6.01, "highest_filled_level_eV": -3.31, "dipole_D": -0.56, "next_configuration_eV": 0.45, "starts_tried": 20}, {"distance_Å": 0.7, "screening": 0.0185, "electrons": "44 σ, 50 π, 20 δ, 4 φ", "spin": 2, "S²": 2.03, "highest_filled_level_eV": -3.11, "dipole_D": -3.36, "next_configuration_eV": 0.98, "starts_tried": 22}, {"distance_Å": 0.8, "screening": 0.0129, "electrons": "44 σ, 50 π, 20 δ, 4 φ", "spin": 2, "S²": 2.03, "highest_filled_level_eV": -3.23, "dipole_D": -2.85, "starts_tried": 19}, {"distance_Å": 0.9, "screening": 0.00896, "electrons": "44 σ, 50 π, 20 δ, 4 φ", "spin": 2, "S²": 2.02, "highest_filled_level_eV": -3.18, "dipole_D": -2.34, "starts_tried": 18}, {"distance_Å": 1.0, "screening": 0.0063, "electrons": "44 σ, 50 π, 20 δ, 4 φ", "spin": 2, "S²": 2.02, "highest_filled_level_eV": -3.27, "dipole_D": -2.07, "starts_tried": 17}, {"distance_Å": 1.1, "screening": 0.00449, "electrons": "44 σ, 50 π, 20 δ, 4 φ", "spin": 2, "S²": 2.01, "highest_filled_level_eV": -3.42, "dipole_D": -2.02, "starts_tried": 16}, {"distance_Å": 1.2, "screening": 0.00325, "electrons": "44 σ, 50 π, 20 δ, 4 φ", "spin": 2, "S²": 2.01, "highest_filled_level_eV": -3.56, "dipole_D": -2.1, "starts_tried": 12}, {"distance_Å": 1.3, "screening": 0.00236, "electrons": "44 σ, 50 π, 20 δ, 4 φ", "spin": 2, "S²": 2.01, "highest_filled_level_eV": -3.68, "dipole_D": -2.21, "starts_tried": 10}, {"distance_Å": 1.4, "screening": 0.0017, "electrons": "44 σ, 50 π, 20 δ, 4 φ", "spin": 2, "S²": 2.01, "highest_filled_level_eV": -3.79, "dipole_D": -2.25, "starts_tried": 10}, {"distance_Å": 1.5, "screening": 0.00121, "electrons": "44 σ, 50 π, 20 δ, 4 φ", "spin": 2, "S²": 2.01, "highest_filled_level_eV": -3.89, "dipole_D": -2.19, "starts_tried": 10}, {"distance_Å": 1.6, "screening": 0.000839, "electrons": "44 σ, 50 π, 20 δ, 4 φ", "spin": 2, "S²": 2.01, "highest_filled_level_eV": -3.99, "dipole_D": -2.0, "starts_tried": 10}, {"distance_Å": 1.8, "screening": 0.000347, "electrons": "44 σ, 50 π, 20 δ, 4 φ", "spin": 2, "S²": 2.01, "highest_filled_level_eV": -4.25, "dipole_D": -1.34, "starts_tried": 10}, {"distance_Å": 2.0, "screening": 7.15e-05, "electrons": "44 σ, 50 π, 20 δ, 4 φ", "spin": 2, "S²": 2.01, "highest_filled_level_eV": -4.55, "dipole_D": -0.43, "starts_tried": 8}, {"distance_Å": 2.2, "screening": -7.55e-05, "electrons": "44 σ, 50 π, 20 δ, 4 φ", "spin": 2, "S²": 2.01, "highest_filled_level_eV": -4.88, "dipole_D": 0.6, "starts_tried": 10}, {"distance_Å": 2.4, "screening": -0.000147, "electrons": "44 σ, 50 π, 20 δ, 4 φ", "spin": 2, "S²": 2.01, "highest_filled_level_eV": -5.21, "dipole_D": 1.65, "starts_tried": 10}]}, "convergence_with_the_basis": [{"distance_Å": 0.5, "r²SCAN_eV": {"double_zeta": 3492.2, "triple_zeta": 3458.9, "quadruple_zeta": 3454.4}, "triple_over_quadruple_in_%": 0.1}, {"distance_Å": 1.0, "r²SCAN_eV": {"double_zeta": 266.0, "triple_zeta": 263.4, "quadruple_zeta": 262.4}, "triple_over_quadruple_in_%": 0.4}, {"distance_Å": 1.5, "r²SCAN_eV": {"double_zeta": 34.14, "triple_zeta": 33.73, "quadruple_zeta": 33.59}, "triple_over_quadruple_in_%": 0.4}, {"distance_Å": 2.0, "r²SCAN_eV": {"double_zeta": 1.549, "triple_zeta": 1.494, "quadruple_zeta": 1.454}, "triple_over_quadruple_in_%": 2.8}], "against_VASP": {"about": "How close VASP's PAW files can come. These are other runs than those above: r²SCAN without spin and with Fermi smearing of 0.3 eV, for the pair and its atoms, so that both codes treat spin and occupations alike. The values are free energies. VASP had its PBE-made files, a cubic box of 11 Å and the stated cutoff. Its error is against PySCF with all electrons, and includes those of its frozen cores, its overlapping spheres, its cutoff and its box, and that of PySCF's basis. The box's reached 3.5% in tests with Cs, at 3 eV. VASP's error is given as a percentage only where the all-electron repulsion is over 3 eV. A null is a run that didn't converge or finish, as VASP's may not where its spheres overlap far.", "values": [{"distance_Å": 1.1, "all_electrons_eV": 170.5, "VASP_eV": {"Br and Bi at 400 eV": 150.0, "Br and Bi_d at 400 eV": 166.4, "Br_GW and Bi_sv_GW at 900 eV": 142.7}, "error_in_%": {"Br and Bi at 400 eV": -12.0, "Br and Bi_d at 400 eV": -2.4, "Br_GW and Bi_sv_GW at 900 eV": -16.3}}, {"distance_Å": 1.2, "all_electrons_eV": 112.8, "VASP_eV": {"Br and Bi at 400 eV": 113.1, "Br and Bi_d at 400 eV": 117.3, "Br_GW and Bi_sv_GW at 900 eV": 100.6}, "error_in_%": {"Br and Bi at 400 eV": 0.3, "Br and Bi_d at 400 eV": 4.0, "Br_GW and Bi_sv_GW at 900 eV": -10.8}}, {"distance_Å": 1.3, "all_electrons_eV": 75.43, "VASP_eV": {"Br and Bi at 400 eV": 82.66, "Br and Bi_d at 400 eV": 80.55, "Br_GW and Bi_sv_GW at 900 eV": 70.92}, "error_in_%": {"Br and Bi at 400 eV": 9.6, "Br and Bi_d at 400 eV": 6.8, "Br_GW and Bi_sv_GW at 900 eV": -6.0}}, {"distance_Å": 1.4, "all_electrons_eV": 50.46, "VASP_eV": {"Br and Bi at 400 eV": 57.98, "Br and Bi_d at 400 eV": 53.58, "Br_GW and Bi_sv_GW at 900 eV": 49.23}, "error_in_%": {"Br and Bi at 400 eV": 14.9, "Br and Bi_d at 400 eV": 6.2, "Br_GW and Bi_sv_GW at 900 eV": -2.4}}, {"distance_Å": 1.5, "all_electrons_eV": 33.38, "VASP_eV": {"Br and Bi at 400 eV": 38.89, "Br and Bi_d at 400 eV": 34.71, "Br_GW and Bi_sv_GW at 900 eV": 33.28}, "error_in_%": {"Br and Bi at 400 eV": 16.5, "Br and Bi_d at 400 eV": 4.0, "Br_GW and Bi_sv_GW at 900 eV": -0.3}}, {"distance_Å": 1.6, "all_electrons_eV": 21.58, "VASP_eV": {"Br and Bi at 400 eV": 24.94, "Br and Bi_d at 400 eV": 21.96, "Br_GW and Bi_sv_GW at 900 eV": 21.7}, "error_in_%": {"Br and Bi at 400 eV": 15.6, "Br and Bi_d at 400 eV": 1.8, "Br_GW and Bi_sv_GW at 900 eV": 0.6}}, {"distance_Å": 1.8, "all_electrons_eV": 7.723, "VASP_eV": {"Br and Bi at 400 eV": 8.655, "Br and Bi_d at 400 eV": 7.697, "Br_GW and Bi_sv_GW at 900 eV": 7.761}, "error_in_%": {"Br and Bi at 400 eV": 12.1, "Br and Bi_d at 400 eV": -0.3, "Br_GW and Bi_sv_GW at 900 eV": 0.5}}, {"distance_Å": 2.0, "all_electrons_eV": 1.182, "VASP_eV": {"Br and Bi at 400 eV": 1.432, "Br and Bi_d at 400 eV": 1.164, "Br_GW and Bi_sv_GW at 900 eV": 1.172}}, {"distance_Å": 2.2, "all_electrons_eV": -1.72, "VASP_eV": {"Br and Bi at 400 eV": -1.652, "Br and Bi_d at 400 eV": -1.732, "Br_GW and Bi_sv_GW at 900 eV": -1.741}}, {"distance_Å": 2.4, "all_electrons_eV": -2.809, "VASP_eV": {"Br and Bi at 400 eV": -2.811, "Br and Bi_d at 400 eV": -2.822, "Br_GW and Bi_sv_GW at 900 eV": -2.832}}]}, "run_times": ["a free atom's levels in PySCF, in r²SCAN and then Hartree–Fock, to choose its frozen core, 2 runs (1 atoms): 5 to 11 s each on 16 vCPUs (AMD EPYC, Intel Xeon).", "all-electron runs of a free atom in PySCF: a search of its configurations in r²SCAN, and then LDA, PBE0, ωB97M-V, Hartree–Fock, MP2 and CCSD(T), 2 runs (1 atoms): 47 to 89 s each on 16 vCPUs (AMD EPYC).", "all-electron runs of the pair at each distance in PySCF: a search of its configurations in r²SCAN, and then LDA, PBE0, ωB97M-V, Hartree–Fock, MP2 and CCSD(T) (2 atoms): 5,664 s on 32 vCPUs (AMD EPYC).", "a search of the pair's configurations, in all-electron Hartree–Fock in PySCF (2 atoms): 1,273 s on 32 vCPUs (AMD EPYC).", "all-electron r²SCAN single points without spin in PySCF, of the pair and its atoms (2 atoms): 201 s on 16 vCPUs (AMD EPYC)."]}